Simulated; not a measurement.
{"film": "amorphous SnO₂", "defect": "one added H", "series": "Added H atoms in amorphous SnO₂, from site to site", "method": "Plane-wave PAW DFT in our DFT code, at the one k-point (¼, ¼, ¼) and at the film's own fixed lattice. r²SCAN found the structures, with the middle of a smooth cutoff at 330 eV in the searches and then at 540 eV. HSE06, DD-PBE0 and HISS are single points at those structures, at 510 eV. DD-PBE0 has 1/ε∞ = 0.259 of exact exchange, by the film's calculated ε∞, and HISS is a double range-separated hybrid. An even number of electrons was relaxed without spin, and then tested for a lower magnetic state in r²SCAN, but in the hybrids only at saddles with a narrow gap. \"HSE06, relaxed\" is no single point, but has each structure converged again in HSE06. At each charge DFT relaxed starting structures about the site, and for a full shell that stayed there a learned potential proposed more. The lowest form at the site was taken, which needn't be the lowest in the cell. Where hops were searched, it then settled, step by step, into any lower minimum that it reaches with its electrons kept, either over less than 0.2 eV or, if that minimum is no hop away, by a way no higher than its lowest hop. Values are for the settled form unless they say otherwise. H was searched throughout one sphere, of radius 3.5 Å about an O, so its forms lie at different places. At +1 it's a hydroxyl. At −1 it was searched as H⁻ on metal, and separately as a hydroxyl beside two electrons that metals trap within 4.2 Å of the H, and a level takes the lower of those in each method unless it says otherwise. That second search mostly began by drawing two metals together as the O between them made way, or by making room for a lone pair on any Sn, Sb or Ge. It had no learned potential, hops or settling, so how fast its form arises is unknown, and charge 0 wasn't started from it. A hop moves an O or H by over 1.5 Å to another site, or changes what an H is bonded to. It keeps any trapped electrons at every minimum and saddle on its way, and in r²SCAN has a barrier back of at least 0.15 eV. Its barrier is r²SCAN's highest saddle over the start, with no zero-point energy or correction for images. Where it has several, those within 0.1 eV of that one were tested too, and some lower ones, as where its prefactor is large. Its rate adds the waiting time over any of them that lengthens the wait by a quarter or more in some method. An untested one may still be the slowest. A rate is along that one way, and counts no time in any minimum but the start. A hop's end may fall further. A single hop may be undone, so these aren't the activation energies of diffusion. Climbing-image nudged elastic bands (NEBs) ran towards the likeliest neighbouring minima. A saddle was sought at each hump, and any that converged was relaxed down both sides, until saddles, or NEBs with no hump, joined the two ends, or a few rounds had run. The lowest hops found are given, with each sort of end in turn. Rates are from harmonic transition-state theory with quantum modes and no thermal expansion, times Skodje and Truhlar's tunnelling factor for a parabolic barrier. A prefactor is one saddle's rate divided by exp(−barrier/kT), so it includes the zero-point energy, which the barrier leaves out. Every method's rate has r²SCAN's prefactor, in which any other mode within 15 cm⁻¹ of zero counts as 15. The modes are the whole cell's, at the lower cutoff. Structures and charges are r²SCAN's. A metal counts as bonded to O and to H within 2.6 and 2.35 Å for Sn. A bond to O is broken or made if it passes that by 0.15 Å on both sides. Coordinates are in Å from the O, the vacant site, the H or the middle of two H.", "film's_making": "The film is modelled by 6 cubic and periodic cells of 156 atoms, with no surface and no hydrogen of their own. They're fully oxidised (Sn at +4), so no cation dopes them, and they have no carriers. A learned potential cooled each from a melt, at 30 K/ps from 1,900 to 700 K, at no pressure. r²SCAN relaxed the cells to zero pressure, though a cube keeps a shear stress, mostly of 1 to 2 GPa, and aged them: it put a vacancy (neutral, and +2) or a proton at each O, or a hydride beside each metal atom, relaxed, undid that and relaxed again, and kept forms that were over 0.04 eV lower with no O–O or metal–metal bond. A wider search can still find lower ones. A sputtered or ALD film isn't made so, and its structure may differ.", "known_errors": "A random sample of defects was repeated, across some tens of amorphous oxides of In or Sn with various other cations. At the same structures, 55 r²SCAN barriers differed in VASP by 0.04 eV (root mean square; 5% of their mean). Against the RPA at the same structures, 227 barriers differed by 14% of their mean in r²SCAN, 8% in HSE06, 7% in DD-PBE0 and 18% in HISS (root mean squares). On average r²SCAN's were 7% lower, and HISS's 7% higher. The following tests are of the same methods in amorphous In–Ga–Zn oxides, and not in this film. At 34 sites r²SCAN's search was repeated with twice the effort and another seed. Of their 50 lowest barriers, 37 stayed within 0.05 eV. The rest moved by a median of 24%, and three several-fold, mostly as the defect began in another form. At the full cutoff and with opposite finite differences, 12 hops' r²SCAN prefactors moved by 0.08 of a decade (root mean square; 20%), but the harmonic approximation itself wasn't tested. Converged again in cells eight times as large, in r²SCAN at the lower cutoff, 61 barriers moved by 0.10 eV (root mean square; 12% of their mean), and most where the defect rearranges the film widely. Nine more had saddles whose filled level lay over r²SCAN's conduction edge or within 0.3 eV of it, and at least four of those ionised. Even with their electrons kept at the defect, the nine fell by 25% on average (17% in HSE06 at those structures), and two by over 75%. ", "lab_check": "Nothing that this method gives for defects in this film has been checked against measurements. Against six measured amorphous oxides with Sn or Mg, HSE06's gaps were on average 31% too narrow, and HISS's and DD-PBE0's 12 and 15% off (root mean squares). What follows is of the same method in oxides of In, Ga and Zn alone. We found no measurement of single hops in a film, or of H⁻'s, so only H⁺'s long-range diffusion was tested. For H⁺ in crystalline In₂O₃, HSE06's diffusivity at 450 °C was 6 times the measured one, within our bar of 30 times, but its activation energy was 44% (0.21 eV) too high, which misses our bar of 25%. In amorphous InGaZnO₄, HSE06's diffusivity (a geometric mean of eight cells) was off from four measured ones by a factor of 12 (from the logarithms' root mean square), within the bar of 30, being about 12 times too low at 100 °C and 19 times too high at 400. Its activation energy was 54% (0.44 eV) over the slope through those four, which misses the bar of 25%, and the other methods' were 46 to 68% over. The search was widened after the first comparison, in which HSE06 had a factor of 14 and 61%. The four are from one study, by way of a later paper's figure, of films rich in H whose ratio we took to be 1:1:1, and don't lie on one line: deuterium's slope up to 200 °C is 0.89 eV, and H's from 300 °C is 1.29. In crystalline ZnO, where we set no bar as measured slopes disagree, HSE06's diffusivity at 300 °C was about 85 times two measured ones, which traps may lower. Models of films' anneals and transistors' drift that were built on like calculations have missed their tests against measurements.", "cell": {"atoms": "Sn52 O104", "side_Å": 12.62, "film's_density_g/cm³": 6.41}, "site": "cell 4, site 73, an O that was chosen at random, apart from its cell's others", "charges": [{"charge": "+1", "start": {"hydrogen_is": "a hydroxyl", "hydrogen": [{"nearest_O_Å": 0.992, "next_O_Å": 1.82, "between_those_O_Å": 2.79, "nearest_O's_metals": "Sn at 2.01 Å (5 O), Sn at 2.09 Å (6 O)", "Bader_charge_e": 0.63}]}, "search": "18 relaxations at neighbouring places, 35 NEBs and 46 saddles", "hops": [{"hop": "the proton moves to another O", "saddles_on_the_way": 3, "at_the_highest": "a rearrangement on the way", "H_moves_Å": [3.18], "film's_change": {"furthest_move": "O by 0.89 Å", "move_over_0.5_Å": "4 O", "bonds_broken": "3 Sn–O", "bonds_made": "1 Sn–O"}, "saddle": {"its_unstable_mode_moves_most": "O", "hydrogen": [{"nearest_O_Å": 1.014, "next_O_Å": 1.54, "between_those_O_Å": 2.45, "nearest_O's_metals": "Sn at 2.00 Å (5 O), Sn at 2.08 Å (5 O)", "Bader_charge_e": 0.65}], "moving_O's_metals": "Sn at 2.02 Å (5 O), Sn at 2.06 Å (5 O), Sn at 2.39 Å (6 O), Sn at 2.56 Å (6 O)", "atoms_within_3.5_Å_of_the_moving_O_xyz": "O 0.00 0.00 0.00; Sn -1.19 1.57 0.45; Sn 1.13 -0.52 -1.65; Sn 1.73 -0.25 1.63; O 2.08 -1.44 -0.08; Sn -1.87 -1.45 -0.99; O 0.21 -1.38 2.17; O 0.41 2.55 -0.56; O -0.74 -0.43 -2.57; O -2.65 0.32 0.75; O -0.25 -2.65 -0.82; O 2.45 1.34 0.68; O -2.05 1.97 -1.29; O -0.27 2.48 1.96; O -2.26 -2.27 0.85; Sn -0.32 -3.16 1.10; O 2.34 0.78 -2.44", "imaginary_wavenumber_cm⁻¹": 100}, "end": {"hydrogen_is": "a hydroxyl", "hydrogen": [{"nearest_O_Å": 1.017, "next_O_Å": 1.54, "between_those_O_Å": 2.49, "nearest_O's_metals": "Sn at 2.02 Å (6 O), Sn at 2.11 Å (6 O)", "Bader_charge_e": 0.65}]}, "end_over_the_start_eV": {"r²SCAN": 0.12, "HSE06": 0.17, "DD-PBE0": 0.18, "HISS": 0.23, "HSE06, relaxed": 0.16}, "barrier_eV": {"r²SCAN": 0.34, "HSE06": 0.38, "DD-PBE0": 0.39, "HISS": 0.47, "HSE06, relaxed": 0.35}, "barrier's_range_across_methods": {"eV": 0.13, "percent_of_their_mean": 35}, "zero-point_change_eV": -0.05, "other_saddles_that_slow_it": [{"over_r²SCAN's_highest_eV": {"r²SCAN": 0.0, "HSE06": -0.07, "DD-PBE0": -0.08, "HISS": -0.18}, "imaginary_wavenumber_cm⁻¹": 326, "zero-point_change_eV": 0.0, "prefactor_THz": {"100 °C": 6.7, "250 °C": 7.5, "400 °C": 8.2}}], "rates": {"100 °C": {"prefactor_THz": 56.0, "log10_of_the_rate_per_second": {"r²SCAN": 8.3, "HSE06": 8.3, "DD-PBE0": 8.3, "HISS": 7.4, "HSE06, relaxed": 8.8}, "range_in_decades": 1.4, "H's_rate_over_D's": 1.3}, "250 °C": {"prefactor_THz": 44.0, "log10_of_the_rate_per_second": {"r²SCAN": 9.6, "HSE06": 9.6, "DD-PBE0": 9.6, "HISS": 9.1, "HSE06, relaxed": 10.0}, "range_in_decades": 0.9, "H's_rate_over_D's": 1.2}, "400 °C": {"prefactor_THz": 39.0, "log10_of_the_rate_per_second": {"r²SCAN": 10.3, "HSE06": 10.4, "DD-PBE0": 10.3, "HISS": 10.0, "HSE06, relaxed": 10.6}, "range_in_decades": 0.6, "H's_rate_over_D's": 1.2}}, "notes": ["Its rates, and H's over D's (in r²SCAN), count the other saddle given too, while the barrier and the prefactor beside them are those of r²SCAN's highest alone. A height over it is from single points at both saddles, as the search left them, with spin tested only at a narrow gap. Relaxed HSE06 takes HSE06's."]}, {"hop": "the proton moves to another O", "saddles_on_the_way": 2, "H_moves_Å": [2.0], "film's_change": {"furthest_move": "Sn by 0.29 Å"}, "saddle": {"its_unstable_mode_moves_most": "H", "hydrogen": [{"nearest_O_Å": 1.201, "next_O_Å": 1.3, "between_those_O_Å": 2.34, "nearest_O's_metals": "Sn at 1.97 Å (5 O), Sn at 2.02 Å (6 O)", "Bader_charge_e": 0.62}], "atoms_within_3.5_Å_of_the_moving_H_xyz": "H 0.00 0.00 0.00; O -0.53 -1.07 0.09; O -0.01 1.14 0.62; Sn -1.30 -0.09 1.67; O 2.26 -0.35 -0.34; O -1.30 1.12 -1.91; Sn -0.19 2.55 -0.90; Sn -0.36 -2.80 -0.84; O 1.72 2.22 -1.29; O -3.09 0.28 0.70; Sn 2.75 1.58 0.22; O -0.11 -0.81 3.15; O 1.20 -2.27 -2.17; O 2.59 0.85 2.12; O 1.24 -3.23 0.32", "imaginary_wavenumber_cm⁻¹": 1237}, "end": {"hydrogen_is": "a hydroxyl", "hydrogen": [{"nearest_O_Å": 0.985, "next_O_Å": 2.06, "between_those_O_Å": 2.93, "nearest_O's_metals": "Sn at 2.13 Å (6 O), Sn at 2.21 Å (6 O)", "Bader_charge_e": 0.6}]}, "end_over_the_start_eV": {"r²SCAN": 0.14, "HSE06": 0.15, "DD-PBE0": 0.15, "HISS": 0.13, "HSE06, relaxed": 0.15}, "barrier_eV": {"r²SCAN": 0.68, "HSE06": 0.68, "DD-PBE0": 0.69, "HISS": 0.71, "HSE06, relaxed": 0.68}, "barrier's_range_across_methods": {"eV": 0.03, "percent_of_their_mean": 5}, "zero-point_change_eV": -0.11, "rates": {"100 °C": {"prefactor_THz": 420.0, "log10_of_the_rate_per_second": {"r²SCAN": 5.5, "HSE06": 5.5, "DD-PBE0": 5.4, "HISS": 5.0, "HSE06, relaxed": 5.5}, "range_in_decades": 0.4, "H's_rate_over_D's": 6.5}, "250 °C": {"prefactor_THz": 93.0, "log10_of_the_rate_per_second": {"r²SCAN": 7.4, "HSE06": 7.4, "DD-PBE0": 7.4, "HISS": 7.1, "HSE06, relaxed": 7.4}, "range_in_decades": 0.3, "H's_rate_over_D's": 3.3}, "400 °C": {"prefactor_THz": 47.0, "log10_of_the_rate_per_second": {"r²SCAN": 8.6, "HSE06": 8.6, "DD-PBE0": 8.5, "HISS": 8.4, "HSE06, relaxed": 8.6}, "range_in_decades": 0.2, "H's_rate_over_D's": 2.5}}}, {"hop": "the proton moves to another O", "saddles_on_the_way": 1, "H_moves_Å": [1.95], "film's_change": {"furthest_move": "O by 0.34 Å"}, "saddle": {"its_unstable_mode_moves_most": "H", "hydrogen": [{"nearest_O_Å": 1.217, "next_O_Å": 1.24, "between_those_O_Å": 2.33, "nearest_O's_metals": "Sn at 2.09 Å (6 O), Sn at 2.25 Å (6 O), Sn at 2.52 Å (6 O)", "Bader_charge_e": 0.62}], "atoms_within_3.5_Å_of_the_moving_H_xyz": "H 0.00 0.00 0.00; O -0.71 0.88 0.46; O 1.12 -0.52 0.09; Sn 1.17 0.72 1.69; O -0.19 -0.90 2.48; Sn -1.08 2.20 -1.11; O 0.99 1.89 -1.86; O -1.74 -1.80 -1.49; Sn 1.86 -2.10 -0.80; Sn -2.02 -0.11 2.37; O 0.92 -1.81 -2.54; O 2.30 2.16 0.94; O -2.71 -1.59 1.14; O -1.83 1.08 -2.61", "imaginary_wavenumber_cm⁻¹": 1054}, "end": {"hydrogen_is": "a hydroxyl", "hydrogen": [{"nearest_O_Å": 0.993, "next_O_Å": 1.78, "between_those_O_Å": 2.5, "nearest_O's_metals": "Sn at 2.11 Å (6 O), Sn at 2.31 Å (6 O)", "Bader_charge_e": 0.63}]}, "end_over_the_start_eV": {"r²SCAN": 0.54, "HSE06": 0.45, "DD-PBE0": 0.45, "HISS": 0.36, "HSE06, relaxed": 0.45}, "barrier_eV": {"r²SCAN": 0.71, "HSE06": 0.68, "DD-PBE0": 0.68, "HISS": 0.69, "HSE06, relaxed": 0.67}, "barrier's_range_across_methods": {"eV": 0.04, "percent_of_their_mean": 6}, "zero-point_change_eV": -0.11, "rates": {"100 °C": {"prefactor_THz": 280.0, "log10_of_the_rate_per_second": {"r²SCAN": 4.8, "HSE06": 5.3, "DD-PBE0": 5.2, "HISS": 5.1, "HSE06, relaxed": 5.4}, "range_in_decades": 0.6, "H's_rate_over_D's": 3.7}, "250 °C": {"prefactor_THz": 99.0, "log10_of_the_rate_per_second": {"r²SCAN": 7.1, "HSE06": 7.5, "DD-PBE0": 7.4, "HISS": 7.3, "HSE06, relaxed": 7.5}, "range_in_decades": 0.4, "H's_rate_over_D's": 2.6}, "400 °C": {"prefactor_THz": 58.0, "log10_of_the_rate_per_second": {"r²SCAN": 8.4, "HSE06": 8.7, "DD-PBE0": 8.7, "HISS": 8.6, "HSE06, relaxed": 8.8}, "range_in_decades": 0.3, "H's_rate_over_D's": 2.2}}}]}, {"charge": "−1", "start": {"hydrogen_is": "H on metal", "hydrogen": [{"nearest_O_Å": 2.151, "its_metals": "Sn at 1.69 Å (6 O)", "Bader_charge_e": -0.28}]}, "search": "22 relaxations at neighbouring places, 9 NEBs and 15 saddles", "ionising": "It can give electrons to the conduction band, as it becomes a hydroxyl. In r²SCAN the lowest such way found has its top 0.33 eV over the start. That is only an upper bound, and has no rate, since the band lies well over its true edge at this k-point.", "hops": "None with a converged saddle and its electrons trapped all the way was found within about 2.5 eV, which doesn't show that there is none."}], "note_on_the_runs": "A run of rough relaxations has up to four, with the time of all and the steps of the longest.", "run_times": ["rough r²SCAN relaxations of a search, in our DFT code, 11 runs (157 atoms): 151 to 1,128 s each on 4 vCPUs (AMD EPYC, Intel Xeon).", "rough r²SCAN bands, with their saddles and descents, in our DFT code, 44 runs (157 atoms): 151 to 4,647 s each on 4 vCPUs (AMD EPYC, AMD EPYC 9755, Intel Xeon).", "r²SCAN saddle search and single point, in our DFT code, 4 runs (157 atoms): 167 to 341 s each on 8 vCPUs (AMD EPYC, Intel Xeon).", "single points in HSE06, DD-PBE0, HISS, with the search for lower states, in our DFT code, 6 runs (157 atoms): 37 to 52 s each on one H100.", "HSE06 saddle search and single point, in our DFT code, 3 runs (157 atoms): 29 to 42 s each on one H100.", "r²SCAN relaxation and single point, in our DFT code, 3 runs (157 atoms): 134 to 209 s each on 8 vCPUs (AMD EPYC, AMD EPYC 9755).", "HSE06 relaxation and single point, in our DFT code, 3 runs (157 atoms): 23 to 27 s each on one H100.", "the whole cell's rough r²SCAN force constants, by finite differences, in our DFT code, 6 runs (157 atoms): 140 to 197 s each on one H100.", "single points in r²SCAN, HSE06, DD-PBE0, HISS, with the search for lower states, in our DFT code, 3 runs (157 atoms): 37 to 47 s each on one H100."]}